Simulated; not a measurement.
{"formula": "Ba5GaAl5", "space_group": "P-6m2", "property": "magnetic moments under pressure", "method": {"name": "r²SCAN, from cells of slightly less and more volume with the shape and atoms relaxed, at 0 K", "program": "dft", "known_error": "In our tests of r²SCAN on three strongly magnetic metals, the net moment's fall with pressure was within 12% of the measured one in two of them, but three times too small in YFe₂, and in 29 crystals whose d ln m/d ln V was 1 or more, another meta-GGA found no magnetic order in half, and typically differed by a factor of two in the rest."}, "caution": "The crystal's structure or ground state is in some doubt; see the notes after the results.", "structure": {"cell": {"a": 6.019, "c": 11.312}, "sites": [["Ba", "1a", 0, 0, 0], ["Ba", "2h", "1/3", "2/3", 0.3283], ["Ba", "2i", "2/3", "1/3", 0.2056], ["Ga", "1c", "1/3", "2/3", 0], ["Al", "2g", 0, 0, 0.324], ["Al", "3k", 0.8236, 0.1764, 0.5]], "relaxed_in": "r²SCAN", "starting_structure": "a calculated one from the Alexandria database"}, "values": {"log_moment_slope_with_log_volume": 1.55, "hydrostatic_bulk_modulus_GPa": 28.7}, "ground_state": {"method": "r²SCAN", "program": "dft", "energy_above_hull_meV_per_atom": 17, "magnetic_order": "ferromagnetic", "kind_of_order_is_decided_in_this_method": false}, "notes_on_the_results": {"notes": ["With 2% less and more volume (steps of 0.02 in ln V), and the shape and atoms relaxed, in the same magnetic order, the pressure changes by +0.60 and −0.55 GPa, which is a bulk modulus of 28.7 GPa. Each 1% of volume changes a by 0.34% and c by 0.33%.", "The integral of the spin density's size, which is 0.10 μB per atom, changes by −3.27% when squeezed and by +2.94% when stretched, so d ln m/d ln V is 1.55. The net moment changes by −0.020 and +0.017 μB per formula unit.", "The remaining notes are on the crystal's structure and ground state.", "The magnetic order is undecided, since the lowest states are too close to rank with confidence. DFT often gives a metal weak moments that the real one lacks, so this one's may not be real."]}, "run_times": {"this_property": ["r²SCAN relaxation in a fixed cell, 5 runs (11 atoms, 320 k-points, spin-polarised): from 17 s (2 steps) to 46 s (4 steps) on 16 vCPUs (AMD EPYC), summing to 2.6 min."]}}